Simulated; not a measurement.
{"formula": "KNa2YCl6", "space_group": "R3", "property": "refractive index and optical absorption", "method": {"name": "r²SCAN+rVV10 by independent particles, moved to HSE06's gap, without excitons, local fields, phonons or spin–orbit coupling", "program": "dft", "known_error": "In our tests on 54 crystals with direct gaps over 1.2 eV, it missed the refractive index measured below the gap by 3% on average, while Abbe numbers were about a quarter too high, and absorption near the edge was often only half the measured."}, "notes": ["The onsets rest on HSE06's gap, which is too narrow in such halides, and leave out excitons, which lower a real edge and so take back part of that error. In our tests on five, that gap lay from 1.5 eV under the measured edge of absorption to 0.3 above it.", "Coordinates of k are in the reciprocal axes of the conventional cell.", "The remaining notes are on the crystal's structure and ground state.", "The gap of a halide in r²SCAN+rVV10 is typically 25 to 35% too narrow, by our tests."], "values": {"refractive_index_at_long_wavelengths": 1.62, "electronic_permittivity": 2.63, "refractive_index_at_589_nm": 1.64, "birefringence_at_long_wavelengths": 0.001, "birefringence_at_589_nm": 0.001, "abbe_number": 45, "onset_of_direct_absorption_at_1_per_μm_eV": 6.85, "onset_above_band_gap_eV": 0.0, "onset_of_direct_absorption_at_10_per_μm_eV": 6.91, "direct_absorption_at_589_nm_per_μm": 0, "efficiency_of_an_ideal_solar_cell_0.5_μm_thick_by_direct_absorption_percent": 0.0}, "structure": {"cell": {"a": 7.047, "c": 19.111}, "sites": [["K", "3a", 0, 0, 0], ["Na", "3a", 0, 0, 0.1998], ["Na", "3a", 0, 0, 0.7129], ["Y", "3a", 0, 0, 0.5174], ["Cl", "9b", 0.0164, 0.3374, 0.1138], ["Cl", "9b", 0.0722, 0.7139, 0.2735]], "relaxed_in": "r²SCAN+rVV10", "starting_structure": "a calculated one from the Alexandria database"}, "ground_state": {"method": "r²SCAN+rVV10", "program": "dft", "energy_above_hull_meV_per_atom": 27, "magnetic_order": "none"}, "notes_on_the_results": {"notes": ["Every transition is moved up by 0.96 eV, which makes the least direct gap 6.85 eV, as in HSE06. That is also its band gap, to within 0.02 eV.", "The transition across r²SCAN+rVV10's least direct gap, at a point near k = (0.4, −0.38, 0.25), is weak: its Kane energy 2|p|²/m is 0.13 eV, as a mean over polarisations (0.09 across c and 0.21 along c). The first transition at that point whose mean Kane energy is 1 eV or more lies 0.60 eV higher. But absorption is strong just above that gap, so the transition across the least direct gap doesn't describe the edge.", "Up to 14 eV, the mean ε₂, smoothed by 0.1 eV, has peaks of 3.8 at 7.4 eV, 3.4 at 9.1 eV, 3.6 at 10.2 eV and 3.1 at 12.9 eV."]}, "run_times": {"this_property": ["HSE06 single point with band energies (10 atoms, 25 k-points, bands at 6 k-points): 22 s on 16 vCPUs (Intel Xeon).", "r²SCAN+rVV10 single point with independent-particle optics (10 atoms, 4×4×4 k-mesh, 99 bands, k·p interpolation between the k-points): 49 s on 4 vCPUs (Intel Xeon).", "r²SCAN+rVV10 single point with independent-particle optics (10 atoms, 4×4×4 k-mesh, 1 k-point for the optics, 36 empty bands): 51 s on 4 vCPUs (Intel Xeon).", "Together these used 13 vCPU-minutes."]}}